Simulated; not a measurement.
{"formula": "Na3NpSb2Se6", "space_group": "C2/m", "property": "effective masses", "method": {"name": "r²SCAN+rVV10 without spin–orbit coupling or phonons, as the bare bands' conductivity masses, averaged over each edge's carriers at 300 K", "program": "The DFT code and BoltzTraP2 26.3.1"}, "notes": ["A carrier's mass is the harmonic mean over directions.", "The distance to the next band is the least at one k-point, among the states within 0.1 eV of the edge.", "The masses are averaged over magnetic domains.", "The moments are held in their order, which a real crystal may have lost at 300 K. Another order, even of nearly the same energy, can halve or double a heavy mass.", "Values are capped at 50 mₑ. A heavier mass is only rough, and the interpolation's noise can make it far too light.", "In reality an actinide's 5f bands are much changed by spin–orbit coupling and by correlation, which are left out, so the figures for any edge that is made of them are only a rough guide.", "The remaining notes are on the crystal's structure and ground state.", "A partly filled 5f shell has several states in r²SCAN, and a calculation can end in one that is up to 0.1 eV per atom above the lowest, with another gap and another ranking of the magnetic orders.", "The ground state's moments on neptunium are the spins alone, without the orbital moments that spin–orbit coupling brings. The real moments on neptunium, and their order, may be quite different, or they may vanish.", "r²SCAN puts the filled 5f levels of neptunium too high and the empty ones too low, so the real gap may be much wider than r²SCAN's.", "With spin–orbit coupling a gap in r²SCAN+rVV10 is usually too narrow, so it needn't be nearer the real one than the gap without.", "r²SCAN+rVV10 can choose the wrong magnetic order, or give one to a crystal that really has none."], "caution": "Some of these results are doubtful; see the notes after them.", "values": {"electron_mass_mₑ": 0.7, "electron_masses_by_direction_mₑ": {"along b": 0.46, "along a": 0.49, "normal to the ab plane": 12}, "electron_density_of_states_mass_mₑ": 1.6, "effective_density_of_conduction_states_at_300_K_per_cm3": 5e+19, "distance_to_the_next_conduction_band_of_its_spin_eV": 0.25, "hole_mass_mₑ": 11, "hole_masses_by_direction_mₑ": {"at 4° from [101]": 4.5, "along b": 29, "at 6° from [10−1]": "over 50"}, "hole_density_of_states_mass_mₑ": 7.6, "effective_density_of_valence_states_at_300_K_per_cm3": 5.3e+20, "distance_to_the_next_valence_band_of_its_spin_eV": 0.07}, "structure": {"cell": {"a": 7.189, "b": 12.453, "c": 7.322, "beta": 109.08}, "sites": [["Na", "2a", 0, 0, 0], ["Na", "4g", 0, 0.3313, 0], ["Np", "2d", 0, 0.5, 0.5], ["Sb", "4h", 0, 0.1667, 0.5], ["Se", "4i", 0.2412, 0, 0.7388], ["Se", "8j", 0.2479, 0.3306, 0.7368]], "relaxed_in": "r²SCAN+rVV10", "starting_structure": "a calculated one from the Alexandria database"}, "ground_state": {"method": "r²SCAN+rVV10", "program": "dft", "energy_above_hull_meV_per_atom": 16, "magnetic_order": "antiferromagnetic", "kind_of_order_is_decided_in_this_method": false}, "notes_on_the_results": {"notes": ["Holes: 4.49 mₑ at 4° from [101], 28.9 along b and 75 at 6° from [10−1], with a harmonic mean of 11.1. Their density-of-states mass, with all bands and valleys, is 7.65 mₑ. At the edge's own wavevector, the next band of its spin lies 0.18 eV lower. Among the states within 0.1 eV of the edge, that vertical distance falls to about 0.07 eV.", "The magnetic cell is twice as large as the crystal's primitive cell. That folds the bands, so the next band can be the same one, brought from another wavevector.", "The remaining notes are on the crystal's structure and ground state.", "The ground state's band edges weren't searched for again with spin–orbit coupling, so its gap with that may be too wide.", "Its orders lie further apart than couplings of spins could put them, mostly by their fillings of the 5f orbitals, so the order is in doubt."], "on_the_method": {"known_error": "We have no test on magnets or on bands as narrow as its holes', whose masses depend strongly on the functional, and whose real carriers often hop as small polarons."}}, "run_times": {"this_property": ["r²SCAN+rVV10 single point with band energies, 6 runs (24 atoms, 72 k-points, spin-polarised): from 17 min (bands at 46 k-points) to 27 min (bands at 268 k-points) on 16 vCPUs (Intel Xeon), summing to 2.2 h.", "BoltzTraP2, band interpolation and Boltzmann transport (24 atoms, 14 bands, 559 irreducible k-points): 7 s on 4 vCPUs (Intel Xeon).", "Together these used 35 vCPU-hours."]}}